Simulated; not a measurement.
{"formula": "HgThF6", "space_group": "Fm-3m", "property": "refractive index and optical absorption", "method": {"name": "r²SCAN by independent particles, moved to HSE06's gap, without excitons, local fields, phonons or spin–orbit coupling", "program": "dft", "known_error": "In our tests on 54 crystals with direct gaps over 1.2 eV, it missed the refractive index measured below the gap by 3% on average, while Abbe numbers were about a quarter too high, and absorption near the edge was often only half the measured."}, "notes": ["If p, d or f levels of Hg form a band edge, spin–orbit coupling mixes them, which can brighten a weak or forbidden transition, though not one that parity forbids.", "The onsets rest on HSE06's gap, which is too narrow in such halides, and leave out excitons, which lower a real edge and so take back part of that error. In our tests on five, that gap lay from 1.5 eV under the measured edge of absorption to 0.3 above it.", "Coordinates of k are in the reciprocal axes of the conventional cell.", "The remaining notes are on the crystal's structure and ground state.", "The gap of a halide in r²SCAN is typically 25 to 35% too narrow, by our tests.", "With spin–orbit coupling a gap in r²SCAN is usually too narrow, so it needn't be nearer the real one than the gap without."], "caution": "Some of these results are doubtful; see the notes after them.", "values": {"refractive_index_at_long_wavelengths": 1.43, "electronic_permittivity": 2.05, "refractive_index_at_589_nm": 1.44, "abbe_number": 58, "onset_of_direct_absorption_at_1_per_μm_eV": 6.21, "onset_above_band_gap_eV": 0.51, "onset_of_direct_absorption_at_10_per_μm_eV": 6.29, "direct_absorption_at_589_nm_per_μm": 0, "efficiency_of_an_ideal_solar_cell_0.5_μm_thick_by_direct_absorption_percent": 0.0}, "structure": {"cell": {"a": 9.059}, "sites": [["Hg", "4a", 0, 0, 0], ["Th", "4b", 0.5, 0.5, 0.5], ["F", "24e", 0.2535, 0, 0]], "relaxed_in": "r²SCAN", "starting_structure": "a calculated one from the Alexandria database"}, "ground_state": {"method": "r²SCAN", "program": "dft", "energy_above_hull_meV_per_atom": 131, "magnetic_order": "none"}, "notes_on_the_results": {"notes": ["Every transition is moved up by 1.42 eV, which makes the least direct gap 6.21 eV, as in HSE06. The band gap in HSE06 is 5.69 eV, and without phonons nothing is absorbed between the two.", "The transition across r²SCAN's least direct gap, at a point near k = (0.44, 0.44, 0), is weak: its Kane energy 2|p|²/m is 0.02 eV, as a mean over polarisations. The first transition at that point whose mean Kane energy is 1 eV or more lies 2.15 eV higher. But absorption is strong just above that gap, so the transition across the least direct gap doesn't describe the edge.", "Up to 13 eV, the mean ε₂, smoothed by 0.1 eV, has 6 peaks, of which the lowest in energy and the most prominent are 0.54 at 6.4 eV, 1.5 at 8.4 eV, 1.8 at 9.9 eV and 4.0 at 11.8 eV.", "Spin–orbit coupling, which is left out, narrows the least direct gap by 0.18 eV, and may move the onsets by as much."]}, "run_times": {"this_property": ["HSE06 single point with band energies (8 atoms, 3×3×3 k-mesh, bands at 5 k-points): 9 s on 16 vCPUs (Intel Xeon).", "r²SCAN single point with independent-particle optics (8 atoms, 5×5×5 k-mesh, 84 bands, k·p interpolation between the k-points): 34 s on 4 vCPUs (Intel Xeon).", "r²SCAN single point with independent-particle optics (8 atoms, 5×5×5 k-mesh, 1 k-point for the optics, 33 empty bands): 8 s on 4 vCPUs (Intel Xeon).", "Together these used 5.2 vCPU-minutes."]}}